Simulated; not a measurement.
{"formula": "YCd4O(BO3)3", "space_group": "Cm", "property": "relaxed structure and formation energy", "method": {"name": "r²SCAN", "program": "dft", "known_error": "On oxides and halides in our tests, it missed measured formation enthalpies by 0.07 eV per atom and volumes by 1% on average. Its competing phases and elements may have used one too. Put on one zero, their energies agreed within 0.13 meV per atom in nine of ten, but about one magnetic run in fifty ended in another state."}, "notes": ["A learned potential took the relaxation's first steps, and DFT finished it. No distortion of lower symmetry was looked for, except any that an order of spins or orbitals brings, so the crystal may be unstable against one.", "The hull is built from a list of measured and predicted phases of these elements, in the same method. Most of those were relaxed by a learned potential and then loosely by DFT, which in a few left the potential's cell as it was.", "In our tests the cohesive energies of 22 transition metals missed by 0.4 eV per atom on average, and a compound carries its elements' errors in proportion.", "A label such as Cd1 counts that element's sites, in the structure's order.", "Our list of phases has no other structure of this formula, so none was compared.", "The gap in r²SCAN is typically 20 to 30% too narrow, by our tests."], "values": {"formation_energy_eV_per_atom": -2.247, "energy_above_hull_meV_per_atom": 5, "cohesive_energy_eV_per_atom": 5.32, "band_gap_eV": 2.66, "gap_is_direct": false, "least_direct_gap_eV": 2.81, "density_g_per_cm3": 5.67, "volume_Å3_per_atom": 11.9, "magnetic_order": "none", "dimensions_of_bonding": 3, "is_polar": true, "nearest_neighbours_Å": {"B–O": 1.37, "Y–O": 2.22, "Cd–O": 2.27}, "neighbours": {"Y": "6 O at 2.22 to 2.34 Å [YO₆ octahedron, angles 77 to 103°]", "Cd1": "6 O at 2.27 to 2.34 Å [CdO₆ octahedron, angles 79 to 103°]", "Cd2": "7 O (5 at 2.28 to 2.37 and 2 at 2.69 to 2.77 Å) [1 more O at 2.94 Å]", "B1 and B2": "3 O at 1.37 to 1.39 Å", "O1": "1 B at 1.37 Å and 2 Y at 2.28 and 2.34 Å", "O2": "2 Y at 2.22 and 2.23 Å and 2 Cd at 2.27 Å", "O3": "1 B at 1.39 Å, 2 Cd at 2.30 and 2.32 Å and 1 Y at 2.33 Å", "O4 and O5": "1 B at 1.38 Å and 3 Cd at 2.28 to 2.37 Å", "O6": "1 B at 1.37 Å and 4 Cd (2 at 2.29 to 2.32 and 2 at 2.69 to 2.77 Å)"}, "shortest_distances_of_other_pairs_Å": {"Cd–B": 2.74, "Cd–Cd": 3.46, "Y–Y": 3.49, "Y–Cd": 3.72}, "lowest_mixture_of_other_formulas": [{"formula": "Cd3(BO3)2", "space_group": "Pnnm", "share_of_atoms": 0.611, "formation_energy_eV_per_atom": -1.921, "structure_is_from": "the Materials Project"}, {"formula": "YBO3", "space_group": "Cmcm", "share_of_atoms": 0.278, "formation_energy_eV_per_atom": -3.377, "structure_is_from": "the Materials Project"}, {"formula": "CdO", "space_group": "Fm-3m", "share_of_atoms": 0.111, "formation_energy_eV_per_atom": -1.257, "structure_is_from": "the Materials Project"}], "energy_above_that_mixture_meV_per_atom": 5}, "measured": ["Measured at an unlisted temperature: a = 7.963 Å, b = 15.793 Å, c = 3.471 Å and β = 100.09° (Zou et al., Journal of Materials Chemistry, 2012; COD 7208620). The relaxed volume is 0.3% smaller. In the measured cell, the relaxed fractional coordinates put every atom within 0.09 Å of its measured place.", "Measured: volume 11.94 Å³/atom (293 K, diffraction)."], "structure": {"cell": {"a": 7.924, "b": 15.726, "c": 3.491, "beta": 99.99}, "sites": [["Y", "2a", 0.0006, 0, -0.0041], ["Cd", "4b", 0.1401, 0.3882, 0.3351], ["Cd", "4b", 0.2615, 0.184, 0.6337], ["B", "2a", 0.3693, 0, 0.7062], ["B", "4b", 0.4513, 0.3039, 0.0868], ["O", "2a", 0.195, 0, 0.5832], ["O", "2a", 0.8236, 0, 0.4231], ["O", "4b", 0.0879, 0.1417, 0.0681], ["O", "4b", 0.2901, 0.324, 0.8919], ["O", "4b", 0.4556, 0.0763, 0.7671], ["O", "4b", 0.476, 0.2323, 0.3129]], "relaxed_in": "r²SCAN", "before_relaxation": {"source": "a measured one from the Crystallography Open Database", "space_group": "Cm", "cell": {"a": 7.963, "b": 15.793, "c": 3.471, "beta": 100.09}, "sites": [["Y", "2a", 0, 0, 0], ["Cd", "4b", 0.1462, 0.388, 0.3361], ["Cd", "4b", 0.2625, 0.1785, 0.6401], ["B", "2a", 0.374, 0, 0.7052], ["B", "4b", 0.449, 0.302, 0.0752], ["O", "2a", 0.2026, 0, 0.5902], ["O", "2a", 0.8226, 0, 0.4242], ["O", "4b", 0.0844, 0.1422, 0.0782], ["O", "4b", 0.2881, 0.3209, 0.8862], ["O", "4b", 0.4615, 0.0763, 0.7642], ["O", "4b", 0.4723, 0.2302, 0.3012]]}}, "notes_on_the_results": {"notes": ["Through its 6 O, Y shares edges with 2 Y, and corners with 8 Cd and 4 B. Through its 6 O, Cd1 shares edges with 5 Cd, and corners with 2 Y, 2 Cd (Cd–O–Cd 102 to 129°) and 5 B. Through its 7 O, Cd2 shares edges with 5 Cd and 2 B, and corners with 2 Y, 5 Cd and 3 B. Through its 3 O, B1 shares corners with 2 Y and 6 Cd. Through its 3 O, B2 shares edges with 2 Cd, and corners with 1 Y and 5 Cd.", "The formation energy is relative to hcp Y (ferromagnetic in r²SCAN, unlike the real metal; the moments lower that metal by about 40 meV per Y atom), hcp Cd, α-rhombohedral B and O₂ molecules.", "The relaxed crystal is itself among the listed phases, and the Materials Project or the COD lists a sample in its space group.", "No moments survive from a start with parallel spins.", "The band gap is indirect, from the zone-boundary point k = (0, 1, 0) to Γ. The least direct gap lies at Γ. Here k is in the reciprocal axes of the conventional cell."]}, "run_times": {"relaxation_and_ground_state": ["r²SCAN single point (18 atoms, 48 k-points, spin-polarised): 25 s on 4 vCPUs (Intel Xeon).", "r²SCAN single point (18 atoms, 192 k-points): 15 s on 16 vCPUs (Intel Xeon).", "r²SCAN relaxation (18 atoms, 48 k-points, 6 steps): 10 s on 16 vCPUs (Intel Xeon).", "r²SCAN single point with band energies (18 atoms, 48 k-points, bands at 96 k-points): 18 s on 16 vCPUs (AMD EPYC).", "r²SCAN single point with band energies (18 atoms, 48 k-points, bands at 10 k-points): 14 s on 4 vCPUs (Intel Xeon).", "Together these used 14 vCPU-minutes."]}}